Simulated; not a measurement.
{"formula": "BaB2Se4", "space_group": "Cccm", "property": "dielectric response", "method": {"name": "r²SCAN perturbation theory for the field, and r²SCAN+rVV10 finite displacements for the vibrations, at 0 K", "program": "dft", "known_error": "In our tests against measurements, in r²SCAN, electronic permittivities of main-group and closed-shell compounds were typically 4% too high (65 crystals), and static ones under 20 were 4% off (85, mostly measured at room temperature)."}, "notes": ["The indices and the reflectance, at normal incidence, hold well below the gap and above the vibrations, and the polarisability is by Clausius and Mossotti's relation. A single permittivity is a mean over directions, and the single index and the reflectance follow from the mean electronic permittivity. The principal indices are listed lowest first, and the birefringence is their spread.", "Tensors have x along a and y in the plane of a and b, and a Born tensor is that of the atom at its site's listed position, with a row for each direction of the field. An element's sites are numbered in the structure's order.", "The listed frequencies are harmonic, at Γ and transverse, with each degenerate set given once. Stability away from Γ wasn't calculated.", "The remaining notes are on the crystal's structure and ground state.", "The crystal lies 16 meV per atom above another structure of this formula, one built by analogy with a form of BaB₂S₄, in space group Cc.", "The gap in r²SCAN+rVV10 is typically 20 to 30% too narrow, by our tests."], "structure": {"cell": {"a": 5.542, "b": 11.079, "c": 11.089}, "sites": [["Ba", "4a", 0, 0, 0.25], ["B", "8l", 0.0002, 0.2517, 0], ["Se", "8k", 0.25, 0.25, 0.1393], ["Se", "8l", 0.2495, 0.8894, 0]], "relaxed_in": "r²SCAN+rVV10", "starting_structure": "a calculated one, made by putting other elements into a structure from the Materials Project or the Crystallography Open Database and relaxing it with the learned potential PET-OMat"}, "values": {"static_permittivity": 8.35, "electronic_permittivity": 5.24, "ionic_permittivity": 3.11, "refractive_index": 2.29, "principal_refractive_indices": [2.219, 2.22, 2.424], "birefringence": 0.205, "reflectance_below_the_gap": 0.154, "electronic_polarisability_Å3_per_formula_unit": 23.8, "static_permittivity_tensor": [[9.9, 0, 0], [0, 7.64, 0], [0, 0, 7.52]], "electronic_permittivity_tensor": [[5.88, 0, 0], [0, 4.93, 0], [0, 0, 4.92]], "born_charges_e": [{"site": "Ba", "mean": 2.66, "tensor": [[1.94, 0, 0], [0, 3.03, 0], [0, 0, 3.02]]}, {"site": "B", "mean": 1.67, "tensor": [[3.03, -0.2, 0], [-0.02, 1.0, 0], [0, 0, 0.99]]}, {"site": "Se1", "mean": -1.5, "tensor": [[-2.01, -0.34, 0], [-0.26, -1.02, 0], [0, 0, -1.49]]}, {"site": "Se2", "mean": -1.5, "tensor": [[-1.99, 0.29, 0], [0.19, -1.49, 0], [0, 0, -1.01]]}], "infrared_active_frequencies_cm-1": [49, 54, 67, 97, 100, 153, 158, 159, 216, 220, 528, 530, 582, 585, 587], "permittivity_that_each_adds": [0.02, 0.12, 0.54, 0.74, 0.72, 0.05, 0.08, 0.06, 0.0, 0.02, 0.59, 0.01, 0.07, 0.06, 0.05], "other_optical_frequencies_cm-1": [21, 58, 74, 101, 105, 109, 132, 141, 146, 158, 164, 165, 173, 222, 224, 246, 246, 504, 505, 506, 506, 597, 709, 715], "highest_polar_longitudinal_frequency_cm-1": 623}, "ground_state": {"method": "r²SCAN+rVV10", "program": "dft", "energy_above_hull_meV_per_atom": 16, "magnetic_order": "none"}, "notes_on_the_results": {"notes": ["Of the 3.11 that the ions add to the mean permittivity, 0.74 comes from the vibration at 97 cm⁻¹ (kinetic energy 56% Ba and 41% Se), 0.72 from that at 100 cm⁻¹ (56% Ba and 41% Se) and 0.59 from that at 528 cm⁻¹ (93% B). The lowest vibration that adds 0.1 or more is at 54 cm⁻¹ (81% Se and 14% Ba), and adds 0.12. The polar vibrations' mean frequency, weighted by what each adds and taken over inverse squares, is 99 cm⁻¹.", "The lowest optical vibration's kinetic energy is 71% Ba and 29% Se, and the highest one's 98% B.", "The structure's symmetry forbids piezoelectricity."]}, "run_times": {"this_property": ["r²SCAN+rVV10 finite-difference Γ-point phonons with their ground state (14 atoms, 48 k-points): 2.5 min on 16 vCPUs (Intel Xeon).", "r²SCAN DFPT permittivity and Born charges with their ground state (14 atoms, 48 k-points, further k-points of its own for the field's response): 38 s on 16 vCPUs (Intel Xeon).", "Together these used 51 vCPU-minutes."]}}